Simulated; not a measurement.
{"material": "amorphous SiO₂/largely crystalline HfO₂ with an oxide layer of 75% Ge and 25% Sr", "family": "dipole layers between amorphous silica and largely crystalline hafnia", "design": {"dopant": "Ge", "codopant": "Sr", "share": 25}, "added_cations_1e14_per_cm2": {"Ge": 5.44, "Sr": 1.81}, "method": "Learned potentials made this structure. NEP89 quenched the two films, and PET-MAD relaxed them, and then, with every mass set to 25 u, melted the middle of the stack at 5000 K, held it at 3200 K for 4.5 ps, cooled it to 1400 K in 9 ps and then to 100 K, and relaxed it. r²SCAN at 500 eV (PAW, Γ point, dipole correction) then relaxed it for up to 12 steps, towards 0.12 eV/Å. Atoms tagged 0 stayed where the potentials put them, and those tagged 2 moved as one body. The undoped stacks' and crystalline oxides' values were calculated beforehand in the DFT code, with the same PAW files. A threshold shift is the vacuum step of a blank, which is the same stack with a layer of HfO₂, less this stack's.", "check_against_measurements": "This method missed its check: for six elements, differences between mean shifts were 0.32 V off, where 0.25 was allowed and predicting no change gives 0.44. That supports a large change's direction, and not its size. The other quantities are unchecked. No measured shift was compared for Ge. Measured with Sr alone, in other stacks: the most negative of five caps of unknown dose (Kirsch et al., Applied Physics Letters, 2008), whose shifts were 0.25 to 0.6 V in size (Sivasubramani et al., VLSI Symposium 2007).", "limits": "There is no silicon channel, gate metal or fixed charge, and the layer was put at the interface by hand. The potentials have no explicit long-range electrostatics. PET-MAD's energies favour large dipoles more than r²SCAN's do, so it probably exaggerates differences between layers. The slab's free faces can set its gap. The melt's height is fixed by an assumed volume for each oxide, which the added thickness mostly repeats.", "note": "This is one small glass. Its step scatters from glass to glass by 0.6 to 1.2 V, depending on the layer, so only the mean of many is a prediction. A state's shares are as the DFT code divides it among the atoms, and another division would give other shares.", "zero_of_the_shifts": "The blank only adds HfO₂ to HfO₂, which should shift nothing, yet its vacuum step lies 0.26 ± 0.05 V from that of the stack with no layer, for an unknown cause. So the zero of these shifts is unsure by about that much, and those from the blank were mostly more negative than the measured ones.", "threshold_shift_of_all_cells_V": {"mean": -0.5, "standard_error": 0.07, "cells": 128, "mean_from_the_stack_with_no_layer": -0.235}, "r2SCAN": {"vacuum_step_hafnia_less_silica_eV": -0.659, "slab_gap_eV": 2.584, "highest_filled_state_shares": {"O": 0.94, "Si": 0.03, "Hf": 0.0, "Ge": 0.0, "Sr": 0.02}, "lowest_empty_state_shares": {"O": 0.53, "Si": 0.02, "Hf": 0.04, "Ge": 0.4, "Sr": 0.01}, "threshold_shift_V": -1.018, "largest_force_left_eV_per_angstrom": 0.093, "dopants": {"Ge": {"effective_coordination_number": 4.27, "oxygen_bond_angstrom": 1.796, "share_of_its_oxygens_on_Si": 0.13, "share_of_its_oxygens_on_Hf": 0.74}, "Sr": {"effective_coordination_number": 5.22, "oxygen_bond_angstrom": 2.566, "share_of_its_oxygens_on_Si": 0.82, "share_of_its_oxygens_on_Hf": 0.27}}, "Si_O_Si_bridges": 43, "oxygens_on_one_Si": 11, "O_O_bonds": 0}, "structure_from_the_learned_potentials": {"cell_angstrom": [10.5, 10.5, 29.0], "elements": "O O O O Si O O Si Si Si O O Si O O O O Si Si O O O O O Si Si O Si O O O O O Si Si Si O Si Si Si Si O O O O O O Si O O O O O O O O O O Si Si Si O O Si O O Si O O O Si O O O Hf O O Hf O O O Hf O O Hf O Hf Hf O O O O Hf Hf Hf O O O Hf Hf O O O O O O O Hf Hf Hf Hf O O Hf Hf O O O O Hf O O Hf Hf O Hf O Hf O O O Hf O O O O O O Hf O O O O O Ge O O O O Sr O Ge Ge O Ge O O O Ge O O Ge O O Sr O", "tags": "0100101111100111011011101001101010000000011100100110101000010000011011102121121212222122211211122112222222111111122211111211211212121212222212111111111111111111111111", "positions_angstrom": [[6.782, 2.084, 7.423], [9.784, 8.117, 10.476], [2.41, 1.189, 8.22], [6.141, 0.869, 5.183], [9.71, 5.841, 13.805], [6.708, 7.78, 6.452], [7.202, 7.684, 10.432], [10.38, 2.03, 11.095], [10.187, 4.862, 9.677], [6.857, 8.482, 11.792], [1.127, 2.982, 11.832], [4.824, 8.987, 5.304], [7.979, 6.825, 6.87], [0.441, 0.357, 14.602], [4.542, 5.996, 10.1], [8.804, 5.67, 10.089], [10.348, 5.186, 8.105], [2.322, 0.446, 9.685], [8.591, 7.262, 9.767], [9.706, 1.882, 7.826], [1.081, 1.026, 10.482], [5.668, 4.697, 12.158], [9.823, 3.351, 10.087], [5.014, 4.557, 7.62], [5.154, 0.486, 11.134], [10.426, 5.354, 6.49], [1.465, 5.712, 6.038], [1.379, 4.538, 11.993], [2.142, 9.381, 9.25], [2.702, 5.34, 8.316], [0.904, 5.343, 10.628], [10.083, 3.88, 5.933], [9.305, 2.033, 12.361], [9.359, 0.531, 8.66], [7.016, 2.098, 5.81], [4.957, 0.007, 5.911], [5.346, 5.989, 5.362], [6.513, 0.741, 8.28], [1.21, 9.049, 7.944], [5.143, 7.518, 5.971], [9.977, 2.309, 6.279], [8.263, 9.282, 12.286], [0.584, 9.376, 12.43], [0.516, 5.073, 13.259], [9.336, 6.486, 5.994], [7.905, 10.429, 8.299], [3.652, 0.558, 10.608], [2.366, 6.455, 7.189], [0.948, 1.643, 5.944], [5.69, 9.498, 11.373], [6.085, 1.142, 9.881], [7.331, 5.355, 7.059], [9.611, 7.224, 12.957], [8.602, 1.874, 5.47], [4.149, 3.682, 10.067], [1.222, 7.476, 7.734], [6.362, 3.542, 5.41], [3.753, 7.246, 6.834], [2.174, 0.802, 6.624], [4.324, 4.835, 11.289], [5.979, 4.816, 6.34], [10.334, 9.829, 8.219], [5.356, 10.391, 7.509], [4.13, 4.898, 8.937], [1.809, 9.721, 6.596], [2.976, 4.915, 12.186], [0.492, 0.636, 16.228], [3.577, 0.885, 5.804], [9.225, 0.995, 10.185], [4.344, 1.646, 18.302], [9.753, 8.532, 12.048], [8.545, 7.534, 8.19], [7.624, 5.648, 21.99], [2.711, 4.482, 16.277], [2.372, 6.767, 22.287], [0.08, 9.86, 17.239], [5.35, 1.159, 12.676], [9.374, 1.516, 22.288], [4.887, 4.118, 17.631], [7.622, 8.174, 21.798], [4.374, 1.97, 15.349], [4.122, 4.183, 23.387], [4.114, 2.927, 21.804], [5.872, 8.14, 23.75], [2.372, 1.518, 22.288], [0.627, 1.69, 18.506], [5.874, 6.766, 22.282], [4.121, 9.432, 23.385], [2.375, 5.333, 23.817], [2.505, 1.852, 20.165], [1.28, 8.318, 14.987], [0.619, 8.174, 21.801], [5.866, 5.879, 18.325], [0.645, 3.233, 19.728], [3.968, 8.235, 19.666], [5.875, 5.332, 23.81], [0.62, 2.924, 21.806], [2.046, 0.909, 16.534], [4.242, 3.171, 19.655], [5.873, 1.516, 22.287], [9.373, 2.888, 23.758], [2.37, 8.14, 23.756], [5.872, 0.08, 23.813], [2.373, 0.082, 23.814], [4.122, 0.401, 21.995], [7.622, 2.924, 21.803], [5.813, 4.424, 19.893], [10.217, 7.94, 16.265], [7.629, 3.352, 19.736], [0.515, 8.276, 19.523], [2.521, 0.642, 18.459], [6.574, 7.938, 17.777], [5.773, 9.541, 20.182], [0.622, 9.429, 23.385], [7.623, 9.428, 23.383], [9.373, 0.079, 23.815], [2.269, 7.039, 20.139], [4.003, 6.755, 18.191], [6.337, 7.477, 12.902], [9.12, 0.872, 18.363], [5.317, 4.466, 14.895], [7.623, 0.399, 21.996], [6.4, 5.728, 13.845], [2.278, 5.65, 17.866], [9.372, 8.137, 23.753], [7.517, 8.598, 19.576], [9.621, 1.485, 16.378], [7.624, 4.182, 23.383], [4.223, 9.774, 18.291], [9.372, 5.331, 23.812], [9.442, 6.936, 20.219], [0.623, 4.18, 23.39], [5.895, 7.033, 20.046], [5.872, 2.891, 23.755], [0.354, 4.896, 18.261], [0.623, 0.397, 21.995], [0.625, 5.646, 21.996], [2.371, 2.891, 23.76], [9.375, 6.765, 22.283], [4.114, 8.176, 21.8], [9.347, 9.567, 19.611], [4.122, 5.65, 21.995], [2.101, 9.527, 19.589], [7.216, 10.357, 18.328], [5.597, 0.369, 18.945], [5.939, 1.763, 20.136], [9.229, 7.352, 17.961], [3.192, 10.205, 13.748], [9.851, 6.211, 15.361], [7.568, 3.2, 11.135], [9.279, 1.847, 20.182], [1.529, 9.64, 13.921], [4.637, 0.566, 14.315], [7.807, 2.347, 18.119], [9.368, 5.74, 18.829], [8.399, 8.923, 15.668], [2.527, 4.248, 19.35], [1.221, 7.387, 17.716], [4.259, 3.668, 15.983], [6.209, 6.912, 15.516], [7.765, 5.145, 18.355], [6.732, 8.496, 16.024], [9.395, 4.347, 20.079], [8.265, 5.079, 13.572], [8.503, 0.737, 14.19], [5.9, 10.015, 15.126]]}, "structure_after_r2SCAN": {"cell_angstrom": [10.5, 10.5, 29.0], "elements": "O O O O Si O O Si Si Si O O Si O O O O Si Si O O O O O Si Si O Si O O O O O Si Si Si O Si Si Si Si O O O O O O Si O O O O O O O O O O Si Si Si O O Si O O Si O O O Si O O O Hf O O Hf O O O Hf O O Hf O Hf Hf O O O O Hf Hf Hf O O O Hf Hf O O O O O O O Hf Hf Hf Hf O O Hf Hf O O O O Hf O O Hf Hf O Hf O Hf O O O Hf O O O O O O Hf O O O O O Ge O O O O Sr O Ge Ge O Ge O O O Ge O O Ge O O Sr O", "tags": "0100101111100111011011101001101010000000011100100110101000010000011011102121121212222122211211122112222222111111122211111211211212121212222212111111111111111111111111", "positions_angstrom": [[6.782, 2.084, 7.423], [9.854, 8.051, 10.361], [2.41, 1.189, 8.22], [6.141, 0.869, 5.183], [9.808, 5.866, 13.723], [6.708, 7.78, 6.452], [7.249, 7.596, 10.466], [10.452, 2.054, 11.066], [10.269, 4.86, 9.671], [6.967, 8.522, 11.757], [1.222, 2.996, 11.791], [4.824, 8.987, 5.304], [7.979, 6.825, 6.87], [0.397, 0.293, 14.287], [4.53, 6.041, 10.052], [8.855, 5.619, 10.088], [10.348, 5.186, 8.105], [2.35, 0.426, 9.673], [8.622, 7.205, 9.749], [9.706, 1.882, 7.826], [1.142, 1.017, 10.503], [5.815, 4.822, 12.011], [9.943, 3.336, 10.02], [5.014, 4.557, 7.62], [5.211, 0.507, 11.065], [10.426, 5.354, 6.49], [1.465, 5.712, 6.038], [1.482, 4.547, 11.97], [2.159, 9.367, 9.235], [2.702, 5.34, 8.316], [0.985, 5.356, 10.609], [10.083, 3.88, 5.933], [9.35, 2.146, 12.293], [9.359, 0.531, 8.66], [7.016, 2.098, 5.81], [4.957, 0.007, 5.911], [5.346, 5.989, 5.362], [6.513, 0.741, 8.28], [1.21, 9.049, 7.944], [5.143, 7.518, 5.971], [9.977, 2.309, 6.279], [8.399, 9.306, 12.144], [0.749, 9.313, 12.171], [0.619, 5.087, 13.224], [9.336, 6.486, 5.994], [7.905, 10.429, 8.299], [3.712, 0.512, 10.543], [2.366, 6.455, 7.189], [0.948, 1.643, 5.944], [5.818, 9.544, 11.298], [6.115, 1.2, 9.84], [7.331, 5.355, 7.059], [9.717, 7.25, 12.863], [8.602, 1.874, 5.47], [4.203, 3.703, 10.071], [1.222, 7.476, 7.734], [6.362, 3.542, 5.41], [3.753, 7.246, 6.834], [2.174, 0.802, 6.624], [4.404, 4.891, 11.256], [5.979, 4.816, 6.34], [10.334, 9.829, 8.219], [5.356, 10.391, 7.509], [4.13, 4.898, 8.937], [1.809, 9.721, 6.596], [3.075, 4.934, 12.176], [0.475, 0.782, 15.858], [3.577, 0.885, 5.804], [9.272, 0.998, 10.182], [4.293, 1.948, 17.922], [9.872, 8.523, 11.909], [8.545, 7.534, 8.19], [7.601, 5.98, 21.588], [2.71, 4.646, 15.924], [2.349, 7.099, 21.884], [0.091, 10.05, 16.925], [5.414, 1.232, 12.554], [9.351, 1.847, 21.886], [4.902, 4.368, 17.278], [7.599, 8.506, 21.396], [4.417, 2.076, 15.134], [4.099, 4.515, 22.984], [4.091, 3.258, 21.401], [5.85, 8.471, 23.347], [2.349, 1.85, 21.886], [0.608, 2.007, 18.075], [5.852, 7.097, 21.879], [4.099, 9.764, 22.982], [2.352, 5.665, 23.414], [2.456, 2.175, 19.761], [1.42, 8.333, 14.747], [0.596, 8.505, 21.398], [5.857, 6.19, 17.883], [0.622, 3.536, 19.326], [3.964, 8.527, 19.261], [5.853, 5.663, 23.408], [0.598, 3.256, 21.403], [2.022, 1.112, 16.124], [4.236, 3.501, 19.271], [5.851, 1.848, 21.884], [9.35, 3.22, 23.356], [2.347, 8.472, 23.354], [5.85, 0.412, 23.411], [2.351, 0.414, 23.412], [4.099, 0.733, 21.592], [7.599, 3.255, 21.4], [5.793, 4.752, 19.507], [10.224, 8.138, 15.93], [7.609, 3.683, 19.335], [0.507, 8.596, 19.141], [2.488, 0.94, 18.078], [6.516, 8.279, 17.468], [5.735, 9.884, 19.812], [0.6, 9.761, 22.983], [7.6, 9.76, 22.981], [9.351, 0.41, 23.412], [2.262, 7.362, 19.753], [3.974, 7.022, 17.799], [6.451, 7.622, 12.965], [9.104, 1.174, 17.993], [5.354, 4.492, 14.597], [7.601, 0.731, 21.594], [6.521, 5.781, 13.742], [2.26, 5.91, 17.469], [9.349, 8.469, 23.35], [7.48, 8.936, 19.234], [9.599, 1.621, 15.966], [7.602, 4.514, 22.981], [4.204, 10.067, 17.889], [9.349, 5.663, 23.41], [9.448, 7.25, 19.829], [0.601, 4.512, 22.987], [5.874, 7.357, 19.648], [5.849, 3.223, 23.352], [0.34, 5.177, 17.89], [0.601, 0.729, 21.593], [0.602, 5.978, 21.594], [2.349, 3.222, 23.358], [9.352, 7.096, 21.881], [4.091, 8.508, 21.398], [9.312, 9.876, 19.235], [4.099, 5.982, 21.593], [2.094, 9.841, 19.208], [7.194, 10.694, 17.952], [5.563, 0.682, 18.548], [5.925, 2.089, 19.723], [9.182, 7.635, 17.577], [3.241, 10.292, 13.505], [9.927, 6.287, 15.258], [7.651, 3.27, 11.013], [9.279, 2.166, 19.784], [1.61, 9.652, 13.679], [4.635, 0.661, 14.141], [7.846, 2.684, 17.713], [9.358, 6.041, 18.456], [8.373, 9.002, 15.276], [2.516, 4.562, 18.965], [1.191, 7.638, 17.385], [4.24, 3.801, 15.702], [6.257, 6.887, 15.49], [7.75, 5.456, 17.987], [6.726, 8.601, 15.715], [9.378, 4.66, 19.712], [8.368, 5.111, 13.466], [8.412, 0.792, 13.966], [5.881, 10.065, 14.882]]}, "run_times": ["melt and quench of 2 cells with the learned potential PET-MAD, 64 runs (166 atoms): 2,012 to 7,295 s each on 4 vCPUs (AMD EPYC, Intel Xeon).", "r²SCAN relaxation, 128 runs (166 atoms): 103 to 1,021 s each on 16 vCPUs (AMD EPYC, Intel Xeon).", "HSE06 single point, 4 runs (166 atoms): 735 to 802 s each on 16 vCPUs (AMD EPYC, Intel Xeon)."]}